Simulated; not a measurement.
{"material": "Cd₀.₉₃₇₅Mg₀.₀₆₂₅S/In₀.₄₃₇₅Ga₀.₅₆₂₅As on InP(110)", "family": "junctions between semiconductors of different families", "design": {"substrate": "InP", "face": "110", "first": "Cd0.9375Mg0.0625S", "second": "In0.4375Ga0.5625As"}, "junction": "Cd₀.₉₃₇₅Mg₀.₀₆₂₅S/In₀.₄₃₇₅Ga₀.₅₆₂₅As on InP(110)", "substrate": "InP", "face": "110", "method": "VASP. Each layer is strained to the substrate's lattice and relaxed in r²SCAN+rVV10. Its band edges are HSE06's, plus the shift that spin–orbit coupling gives the valence edge in r²SCAN. A superlattice of the two, relaxed in r²SCAN, lines them up. An alloy's conduction edge is the centre of its lowest unfolded valley. Its valence edge comes from the centre of its cell's three top levels, split again by the standard three-band formula, with its parents' calculated splitting under this strain and the cell's own strength of spin–orbit coupling.", "check_against_measurements": {"summary": "Against 14 measured junctions between families, the barrier for holes missed by 0.38 eV on average and by up to 0.75. Ten have germanium or its tin alloy as one side, six of them from one laboratory, and all ten steps came out too large in size. Only two join a III–V to a II–VI, and both came out about 0.2 eV too small. The other two, with silicon and copper chloride, came out 0.6 eV too small, and silicon-rich layers were left out of these rules after that was seen. Ten were measured on (001), where the offset depends on the interface's make-up, and all were calculated on (110). Barriers for electrons missed by 0.34 on average, their changes were no better than predicting none, and the gaps weren't scored.", "properties": {"barrier for holes": {"bar": "missed, with values 0.38 eV off on average against a bar of 0.34, though its error in a change is 0.17 where predicting no change has 0.49", "least_change_taken_as_resolved": "0.65 eV"}}, "failed": {"barrier for electrons": "an error in a change of 0.34 eV, against a bar of 0.17 and 0.33 for predicting no change"}}, "limits": "The atoms are at rest and the interfaces abrupt. Each layer is taken as coherent and uniform, whether or not it could be grown so. This method's gaps are mostly too small, by up to about 0.3 eV in cubic III–V compounds, 0.5 in cubic II–VI ones and 0.9 in ZnO, so it can close a narrow gap that is really open. Real interfaces between families mix and dope each other, which is left out. Against the centre of the top levels in cells of 256 atoms, in r²SCAN without spin–orbit coupling, an alloy's valence edge was mostly within 0.04 eV, but up to 0.12 too low in alloys of very unlike anions, whose highest, partly localised level lay up to 0.18 above it. The small cell also mixes the valleys, so the conduction edge can lie 0.3 eV above the cell's lowest level, and is then uncertain by about 0.1.", "definition": "A barrier is the step in energy that a carrier meets in passing from the first layer into the second, as the mean of the superlattice's two interfaces. For electrons it is the second layer's conduction edge less the first's, and for holes the first layer's valence edge less the second's.", "barriers_eV": {"HSE06": {"electrons": -0.117, "holes": -1.391}, "HSE06 with spin–orbit coupling": {"electrons": -0.117, "holes": -1.47}}, "alignment_as_calculated": "of type I, with both carriers in the second layer, though its smaller barrier is near enough to zero for the method's error to change the type", "first_layer": {"material": "Cd0.9375Mg0.0625S", "cell": "one special quasirandom structure of 32 atoms", "unstrained_a_by_Vegards_law_A": 5.849, "mean_strain_in_plane_percent": 0.62, "strain_along_growth_axis_percent": -0.67, "mean_tensile_stress_in_plane_GPa": 0.5, "mean_bond_lengths_A": {"Cd–S": 2.543, "Mg–S": 2.459}, "band_gap_eV": {"HSE06": 2.195, "HSE06 with spin–orbit coupling": 2.189}, "HSE06_valleys_above_conduction_edge_eV": {"Γ": [0.0], "L": [1.87, 1.87, 1.96, 1.96], "X": [2.26, 2.26, 2.26], "Δ": [2.37, 2.37, 2.37]}, "splitting_of_top_two_valence_bands_from_its_parents_under_this_strain_eV": 0.041, "small_cells_own_highest_level_above_the_valence_edge_eV": 0.002, "structure_before_relaxing": {"cell_A": [[8.323, 0.0, 0.0], [0.0, 11.77, 0.0], [0.0, 0.0, 8.241]], "symbols": ["Cd", "S", "Cd", "S", "Cd", "S", "Cd", "S", "Cd", "S", "Cd", "S", "Cd", "S", "Cd", "S", "Cd", "S", "Cd", "S", "Cd", "S", "Cd", "S", "Cd", "S", "Cd", "S", "Cd", "S", "Mg", "S"], "positions_A": [[0.0, 0.0, 1.03], [0.0, 1.471, 3.09], [2.081, 2.942, 3.09], [2.081, 4.414, 1.03], [0.0, 0.0, 5.151], [0.0, 1.471, 7.211], [2.081, 2.942, 7.211], [2.081, 4.414, 5.151], [0.0, 5.885, 1.03], [0.0, 7.356, 3.09], [2.081, 8.828, 3.09], [2.081, 10.299, 1.03], [0.0, 5.885, 5.151], [0.0, 7.356, 7.211], [2.081, 8.828, 7.211], [2.081, 10.299, 5.151], [4.161, 0.0, 1.03], [4.161, 1.471, 3.09], [6.242, 2.942, 3.09], [6.242, 4.414, 1.03], [4.161, 0.0, 5.151], [4.161, 1.471, 7.211], [6.242, 2.942, 7.211], [6.242, 4.414, 5.151], [4.161, 5.885, 1.03], [4.161, 7.356, 3.09], [6.242, 8.828, 3.09], [6.242, 10.299, 1.03], [4.161, 5.885, 5.151], [4.161, 7.356, 7.211], [6.242, 8.828, 7.211], [6.242, 10.299, 5.151]]}, "structure_after_relaxing": {"cell_A": [[8.323, 0.0, 0.0], [0.0, 11.77, 0.0], [0.0, 0.0, 8.217]], "symbols": ["Cd", "S", "Cd", "S", "Cd", "S", "Cd", "S", "Cd", "S", "Cd", "S", "Cd", "S", "Cd", "S", "Cd", "S", "Cd", "S", "Cd", "S", "Cd", "S", "Cd", "S", "Cd", "S", "Cd", "S", "Mg", "S"], "positions_A": [[-0.014, -0.026, 1.023], [-0.003, 1.466, 3.081], [2.081, 2.935, 3.081], [2.081, 4.437, 1.023], [-0.014, -0.026, 5.14], [-0.001, 1.476, 7.19], [2.081, 2.933, 7.19], [2.081, 4.437, 5.14], [-0.005, 5.894, 1.011], [-0.002, 7.366, 3.081], [2.081, 8.818, 3.081], [2.081, 10.304, 1.025], [-0.005, 5.894, 5.151], [-0.06, 7.419, 7.19], [2.081, 8.803, 7.19], [2.081, 10.304, 5.138], [4.175, -0.026, 1.023], [4.164, 1.466, 3.081], [6.242, 2.933, 3.081], [6.242, 4.425, 1.026], [4.175, -0.026, 5.14], [4.162, 1.476, 7.19], [6.242, 2.933, 7.189], [6.242, 4.425, 5.136], [4.167, 5.894, 1.011], [4.163, 7.366, 3.081], [6.242, 8.831, 3.081], [6.242, 10.255, 0.97], [4.167, 5.894, 5.151], [4.222, 7.419, 7.189], [6.242, 8.826, 7.189], [6.242, 10.255, 5.193]]}}, "second_layer": {"material": "In0.4375Ga0.5625As", "cell": "one special quasirandom structure of 32 atoms", "unstrained_a_by_Vegards_law_A": 5.841, "mean_strain_in_plane_percent": 0.75, "strain_along_growth_axis_percent": -0.42, "mean_tensile_stress_in_plane_GPa": 1.1, "mean_bond_lengths_A": {"Ga–As": 2.477, "In–As": 2.623}, "band_gap_eV": {"HSE06": 0.686, "HSE06 with spin–orbit coupling": 0.601}, "HSE06_valleys_above_conduction_edge_eV": {"Γ": [0.0], "L": [0.78, 0.79, 0.9, 0.91], "X": [1.36, 1.35, 1.25], "Δ": [1.38, 1.38, 1.3]}, "splitting_of_top_two_valence_bands_from_its_parents_under_this_strain_eV": 0.058, "small_cells_own_highest_level_above_the_valence_edge_eV": 0.009, "structure_before_relaxing": {"cell_A": [[8.323, 0.0, 0.0], [0.0, 11.77, 0.0], [0.0, 0.0, 8.223]], "symbols": ["In", "As", "In", "As", "Ga", "As", "Ga", "As", "In", "As", "In", "As", "Ga", "As", "In", "As", "In", "As", "Ga", "As", "Ga", "As", "Ga", "As", "Ga", "As", "In", "As", "Ga", "As", "Ga", "As"], "positions_A": [[0.0, 0.0, 1.028], [0.0, 1.471, 3.084], [2.081, 2.942, 3.084], [2.081, 4.414, 1.028], [0.0, 0.0, 5.14], [0.0, 1.471, 7.195], [2.081, 2.942, 7.195], [2.081, 4.414, 5.14], [0.0, 5.885, 1.028], [0.0, 7.356, 3.084], [2.081, 8.828, 3.084], [2.081, 10.299, 1.028], [0.0, 5.885, 5.14], [0.0, 7.356, 7.195], [2.081, 8.828, 7.195], [2.081, 10.299, 5.14], [4.161, 0.0, 1.028], [4.161, 1.471, 3.084], [6.242, 2.942, 3.084], [6.242, 4.414, 1.028], [4.161, 0.0, 5.14], [4.161, 1.471, 7.195], [6.242, 2.942, 7.195], [6.242, 4.414, 5.14], [4.161, 5.885, 1.028], [4.161, 7.356, 3.084], [6.242, 8.828, 3.084], [6.242, 10.299, 1.028], [4.161, 5.885, 5.14], [4.161, 7.356, 7.195], [6.242, 8.828, 7.195], [6.242, 10.299, 5.14]]}, "structure_after_relaxing": {"cell_A": [[8.323, 0.0, 0.0], [0.0, 11.77, 0.0], [0.0, 0.0, 8.226]], "symbols": ["In", "As", "In", "As", "Ga", "As", "Ga", "As", "In", "As", "In", "As", "Ga", "As", "In", "As", "In", "As", "Ga", "As", "Ga", "As", "Ga", "As", "Ga", "As", "In", "As", "Ga", "As", "Ga", "As"], "positions_A": [[-0.04, 0.04, 0.994], [-0.107, 1.501, 3.174], [2.095, 2.96, 3.132], [2.176, 4.393, 0.924], [-0.038, 0.07, 5.181], [-0.0, 1.613, 7.113], [2.096, 2.982, 7.143], [2.076, 4.525, 5.241], [-0.031, 5.826, 0.993], [0.003, 7.248, 3.191], [2.104, 8.796, 3.152], [2.08, 10.3, 1.034], [-0.037, 5.84, 5.178], [-0.102, 7.363, 7.091], [2.103, 8.801, 7.139], [2.087, 10.511, 5.146], [4.199, 0.039, 0.991], [4.268, 1.477, 3.185], [6.226, 2.952, 3.138], [6.157, 4.283, 1.031], [4.192, 0.061, 5.179], [4.159, 1.589, 7.095], [6.225, 2.965, 7.15], [6.241, 4.416, 5.144], [4.203, 5.81, 0.987], [4.162, 7.158, 3.088], [6.22, 8.789, 3.143], [6.24, 10.181, 0.925], [4.193, 5.83, 5.169], [4.268, 7.274, 7.179], [6.226, 8.796, 7.14], [6.226, 10.391, 5.247]]}}, "superlattice_before_relaxing": {"cell_A": [[8.323, 0.0, 0.0], [0.0, 11.77, 0.0], [0.0, 0.0, 32.885]], "symbols": ["Cd", "S", "Cd", "S", "Cd", "S", "Cd", "S", "Cd", "S", "Cd", "S", "Cd", "S", "Cd", "S", "Cd", "S", "Cd", "S", "Cd", "S", "Cd", "S", "Cd", "S", "Cd", "S", "Cd", "S", "Mg", "S", "Cd", "S", "Cd", "S", "Cd", "S", "Cd", "S", "Cd", "S", "Cd", "S", "Cd", "S", "Cd", "S", "Cd", "S", "Cd", "S", "Cd", "S", "Cd", "S", "Cd", "S", "Cd", "S", "Cd", "S", "Mg", "S", "In", "As", "In", "As", "Ga", "As", "Ga", "As", "In", "As", "In", "As", "Ga", "As", "In", "As", "In", "As", "Ga", "As", "Ga", "As", "Ga", "As", "Ga", "As", "In", "As", "Ga", "As", "Ga", "As", "In", "As", "In", "As", "Ga", "As", "Ga", "As", "In", "As", "In", "As", "Ga", "As", "In", "As", "In", "As", "Ga", "As", "Ga", "As", "Ga", "As", "Ga", "As", "In", "As", "Ga", "As", "Ga", "As"], "positions_A": [[8.309, 11.744, 1.023], [8.32, 1.466, 3.081], [2.081, 2.935, 3.081], [2.081, 4.437, 1.023], [8.309, 11.744, 5.14], [8.322, 1.476, 7.19], [2.081, 2.933, 7.19], [2.081, 4.437, 5.14], [8.317, 5.894, 1.011], [8.321, 7.366, 3.081], [2.081, 8.818, 3.081], [2.081, 10.304, 1.025], [8.317, 5.894, 5.151], [8.262, 7.419, 7.19], [2.081, 8.803, 7.19], [2.081, 10.304, 5.138], [4.175, 11.744, 1.023], [4.164, 1.466, 3.081], [6.242, 2.933, 3.081], [6.242, 4.425, 1.026], [4.175, 11.744, 5.14], [4.162, 1.476, 7.19], [6.242, 2.933, 7.189], [6.242, 4.425, 5.136], [4.167, 5.894, 1.011], [4.163, 7.366, 3.081], [6.242, 8.831, 3.081], [6.242, 10.255, 0.97], [4.167, 5.894, 5.151], [4.222, 7.419, 7.189], [6.242, 8.826, 7.189], [6.242, 10.255, 5.193], [8.309, 11.744, 9.239], [8.32, 1.466, 11.298], [2.081, 2.935, 11.298], [2.081, 4.437, 9.239], [8.309, 11.744, 13.357], [8.322, 1.476, 15.406], [2.081, 2.933, 15.406], [2.081, 4.437, 13.356], [8.317, 5.894, 9.228], [8.321, 7.366, 11.298], [2.081, 8.818, 11.298], [2.081, 10.304, 9.242], [8.317, 5.894, 13.368], [8.262, 7.419, 15.406], [2.081, 8.803, 15.406], [2.081, 10.304, 13.354], [4.175, 11.744, 9.239], [4.164, 1.466, 11.298], [6.242, 2.933, 11.298], [6.242, 4.425, 9.243], [4.175, 11.744, 13.357], [4.162, 1.476, 15.406], [6.242, 2.933, 15.406], [6.242, 4.425, 13.353], [4.167, 5.894, 9.228], [4.163, 7.366, 11.298], [6.242, 8.831, 11.298], [6.242, 10.255, 9.186], [4.167, 5.894, 13.368], [4.222, 7.419, 15.406], [6.242, 8.826, 15.406], [6.242, 10.255, 13.41], [8.283, 0.04, 17.427], [8.215, 1.501, 19.607], [2.095, 2.96, 19.565], [2.176, 4.393, 17.357], [8.284, 0.07, 21.614], [8.323, 1.613, 23.546], [2.096, 2.982, 23.576], [2.076, 4.525, 21.675], [8.292, 5.826, 17.426], [0.003, 7.248, 19.625], [2.104, 8.796, 19.585], [2.08, 10.3, 17.467], [8.286, 5.84, 21.611], [8.22, 7.363, 23.524], [2.103, 8.801, 23.573], [2.087, 10.511, 21.579], [4.199, 0.039, 17.424], [4.268, 1.477, 19.618], [6.226, 2.952, 19.572], [6.157, 4.283, 17.464], [4.192, 0.061, 21.612], [4.159, 1.589, 23.529], [6.225, 2.965, 23.583], [6.241, 4.416, 21.577], [4.203, 5.81, 17.42], [4.162, 7.158, 19.521], [6.22, 8.789, 19.576], [6.24, 10.181, 17.358], [4.193, 5.83, 21.602], [4.268, 7.274, 23.612], [6.226, 8.796, 23.574], [6.226, 10.391, 21.681], [8.283, 0.04, 25.653], [8.215, 1.501, 27.833], [2.095, 2.96, 27.791], [2.176, 4.393, 25.583], [8.284, 0.07, 29.84], [8.323, 1.613, 31.772], [2.096, 2.982, 31.803], [2.076, 4.525, 29.901], [8.292, 5.826, 25.652], [0.003, 7.248, 27.851], [2.104, 8.796, 27.811], [2.08, 10.3, 25.694], [8.286, 5.84, 29.837], [8.22, 7.363, 31.75], [2.103, 8.801, 31.799], [2.087, 10.511, 29.805], [4.199, 0.039, 25.65], [4.268, 1.477, 27.844], [6.226, 2.952, 27.798], [6.157, 4.283, 25.69], [4.192, 0.061, 29.838], [4.159, 1.589, 31.755], [6.225, 2.965, 31.809], [6.241, 4.416, 29.803], [4.203, 5.81, 25.646], [4.162, 7.158, 27.747], [6.22, 8.789, 27.803], [6.24, 10.181, 25.584], [4.193, 5.83, 29.829], [4.268, 7.274, 31.838], [6.226, 8.796, 31.8], [6.226, 10.391, 29.907]]}, "superlattice_after_relaxing": {"cell_A": [[8.323, 0.0, 0.0], [0.0, 11.77, 0.0], [0.0, 0.0, 32.885]], "symbols": ["Cd", "S", "Cd", "S", "Cd", "S", "Cd", "S", "Cd", "S", "Cd", "S", "Cd", "S", "Cd", "S", "Cd", "S", "Cd", "S", "Cd", "S", "Cd", "S", "Cd", "S", "Cd", "S", "Cd", "S", "Mg", "S", "Cd", "S", "Cd", "S", "Cd", "S", "Cd", "S", "Cd", "S", "Cd", "S", "Cd", "S", "Cd", "S", "Cd", "S", "Cd", "S", "Cd", "S", "Cd", "S", "Cd", "S", "Cd", "S", "Cd", "S", "Mg", "S", "In", "As", "In", "As", "Ga", "As", "Ga", "As", "In", "As", "In", "As", "Ga", "As", "In", "As", "In", "As", "Ga", "As", "Ga", "As", "Ga", "As", "Ga", "As", "In", "As", "Ga", "As", "Ga", "As", "In", "As", "In", "As", "Ga", "As", "Ga", "As", "In", "As", "In", "As", "Ga", "As", "In", "As", "In", "As", "Ga", "As", "Ga", "As", "Ga", "As", "Ga", "As", "In", "As", "Ga", "As", "Ga", "As"], "positions_A": [[8.303, 11.746, 0.906], [8.311, 1.315, 3.085], [2.079, 2.764, 3.028], [2.08, 4.272, 0.939], [8.302, 11.572, 5.125], [8.319, 1.315, 7.168], [2.08, 2.774, 7.13], [2.08, 4.28, 5.08], [8.306, 5.798, 0.918], [8.32, 7.191, 3.054], [2.081, 8.645, 3.05], [2.079, 10.25, 1.062], [8.315, 5.735, 5.13], [8.258, 7.257, 7.165], [2.081, 8.639, 7.159], [2.079, 10.134, 5.105], [4.176, 11.747, 0.914], [4.168, 1.317, 3.09], [6.239, 2.777, 3.009], [6.238, 4.248, 0.899], [4.178, 11.571, 5.125], [4.163, 1.316, 7.162], [6.24, 2.781, 7.135], [6.24, 4.267, 5.07], [4.173, 5.81, 0.877], [4.16, 7.184, 3.033], [6.238, 8.653, 3.013], [6.237, 10.166, 0.93], [4.166, 5.74, 5.126], [4.223, 7.249, 7.178], [6.239, 8.655, 7.14], [6.239, 10.07, 5.136], [8.306, 11.585, 9.222], [8.316, 1.284, 11.3], [2.079, 2.754, 11.233], [2.081, 4.271, 9.188], [8.314, 11.569, 13.378], [8.316, 1.417, 15.368], [2.102, 2.885, 15.402], [2.084, 4.278, 13.269], [8.314, 5.726, 9.2], [8.32, 7.205, 11.266], [2.083, 8.653, 11.253], [2.081, 10.144, 9.206], [8.324, 5.716, 13.324], [8.276, 7.261, 15.37], [2.11, 8.688, 15.44], [2.083, 10.116, 13.322], [4.177, 11.585, 9.211], [4.167, 1.291, 11.28], [6.243, 2.765, 11.27], [6.24, 4.253, 9.208], [4.17, 11.565, 13.34], [4.171, 1.378, 15.344], [6.223, 2.911, 15.466], [6.241, 4.274, 13.314], [4.167, 5.733, 9.233], [4.164, 7.194, 11.322], [6.24, 8.667, 11.23], [6.24, 10.09, 9.126], [4.161, 5.724, 13.407], [4.226, 7.174, 15.546], [6.229, 8.62, 15.315], [6.238, 10.073, 13.354], [8.272, 0.064, 17.528], [8.218, 1.659, 19.615], [2.094, 3.123, 19.616], [2.18, 4.532, 17.417], [8.286, 0.237, 21.634], [8.324, 1.773, 23.571], [2.097, 3.141, 23.63], [2.077, 4.681, 21.727], [8.306, 5.922, 17.55], [-0.0, 7.444, 19.667], [2.105, 8.987, 19.601], [2.082, 10.371, 17.408], [8.287, 6.001, 21.637], [8.22, 7.526, 23.551], [2.102, 8.965, 23.604], [2.088, 10.679, 21.613], [4.215, 0.061, 17.523], [4.266, 1.634, 19.626], [6.227, 3.119, 19.636], [6.146, 4.449, 17.572], [4.192, 0.228, 21.635], [4.162, 1.751, 23.558], [6.229, 3.126, 23.636], [6.242, 4.571, 21.637], [4.18, 5.913, 17.572], [4.164, 7.354, 19.582], [6.22, 8.993, 19.602], [6.245, 10.249, 17.322], [4.193, 5.99, 21.634], [4.267, 7.44, 23.632], [6.226, 8.961, 23.614], [6.227, 10.562, 21.725], [8.285, 0.195, 25.671], [8.217, 1.676, 27.836], [2.098, 3.131, 27.848], [2.177, 4.556, 25.632], [8.286, 0.251, 29.836], [8.322, 1.684, 31.814], [2.08, 3.05, 31.816], [2.08, 4.683, 29.979], [8.296, 5.993, 25.68], [0.007, 7.403, 27.884], [2.108, 8.956, 27.858], [2.081, 10.455, 25.733], [8.287, 6.012, 29.881], [8.214, 7.487, 31.823], [2.073, 8.932, 31.783], [2.083, 10.691, 29.844], [4.198, 0.196, 25.676], [4.268, 1.64, 27.866], [6.224, 3.121, 27.824], [6.157, 4.456, 25.725], [4.196, 0.241, 29.871], [4.16, 1.69, 31.83], [6.241, 3.031, 31.77], [6.243, 4.573, 29.837], [4.201, 5.976, 25.654], [4.162, 7.315, 27.742], [6.222, 8.944, 27.855], [6.241, 10.338, 25.633], [4.196, 6.004, 29.819], [4.263, 7.492, 31.762], [6.242, 8.943, 31.807], [6.239, 10.569, 29.947]]}, "run_times": ["r²SCAN+rVV10 relaxation of a strained layer in VASP, 2 runs (32 atoms): 1,607 to 3,392 s each on 16 vCPUs (AMD EPYC, Intel Xeon).", "r²SCAN and HSE06 levels of a strained layer in VASP, 2 runs (32 atoms): 1,585 to 2,151 s each on 16 vCPUs (AMD EPYC, Intel Xeon).", "r²SCAN levels of a strained layer, without and with spin–orbit coupling, in VASP, 2 runs (32 atoms): 632 to 792 s each on 16 vCPUs (AMD EPYC, Intel Xeon).", "r²SCAN relaxation of the superlattice in VASP (128 atoms): 3,812 s on 60 vCPUs (AMD EPYC)."]}